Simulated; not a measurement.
{"formula": "K8CaSe6", "space_group": "I-42m", "property": "optical response and colour of a metal", "method": {"name": "r²SCAN+rVV10", "program": "dft", "known_error": "In our tests on 21 metals, its reflectance near 633 nm missed the measured one by 4 percentage points in the median, but by 19 to 28 in copper, TiN and AuAl₂, and in an earlier test by 38 in VN."}, "notes": ["The spectrum is that of independent particles, without local fields or spin–orbit coupling. The free electrons' damping isn't calculated, but taken as 0.1 eV. The transitions between bands are smeared by 0.1 eV, and their lifetimes, which would smooth peaks and dips, are left out.", "A reflectance is a flat surface's at normal incidence, and the colour is that of its mirror reflection in daylight. They and ε are means over polarisations. The film is free-standing and has that mean ε, and the sunlight is AM1.5G. The sphere is far smaller than the wavelength, and a value for a range is a mean over photon energy. The dip is the lowest clear local minimum from 390 to 750 nm, and its place is only rough.", "The lowest plasmon is taken as the first energy at which ε₁ rises through zero with an ε₂ under 2, or under 5 if that zero is sharp. The strongest peak of energy loss can lie far higher."], "caution": "Some of these results are doubtful; see the notes after them.", "structure": {"cell": {"a": 12.62, "c": 5.62}, "sites": [["K", "16j", 0.0893, 0.276, 0.2672], ["Ca", "2a", 0, 0, 0], ["Se", "4c", 0, 0.5, 0], ["Se", "8i", 0.1469, 0.1469, 0.7756]], "relaxed_in": "r²SCAN+rVV10", "starting_structure": "a guess, made by putting other elements into a structure that a learned potential had relaxed, and scaling its cell"}, "values": {"unscreened_plasma_energy_of_free_electrons_eV": 2.22, "least_unscreened_plasma_energy_over_polarisations_eV": 0.23, "polarisation_of_plasmon_and_onset": "along c", "lowest_plasmon_eV": 2.05, "interband_onset_eV": null, "width_of_clear_window_above_plasmon_eV": 2.07, "reflectance_percent": {"450 nm": 10, "550 nm": 8, "633 nm": 28, "650 nm": 31}, "permittivity_at_633_nm": {"ε1": 2.7, "ε2": 0.09}, "dip_in_reflectance": {"wavelength_nm": 540, "reflectance_percent": 8}, "interband_ε2": {"0.5 eV": 1.1, "0.75 eV": 0.39, "1 eV": 0.16, "1.25 eV": 0.08, "1.5 eV": 0.04, "2 eV": 0.02, "3 eV": 0.01, "5 eV": 4.8}, "colour_CIELAB": {"L*": 40, "a*": 24, "b*": 4, "C*": 24}, "sunlight_absorbed_by_an_opaque_piece_percent": 73, "daylight_through_a_10_nm_film_percent": 98, "width_of_hyperbolic_range_eV": 1.69, "absorption_of_a_small_sphere_in_water_um2_per_um3": {"400 to 700 nm": 0.88, "700 to 1350 nm": 18}, "mean_interband_ε2_from_800_to_2500_nm": 0.27}, "ground_state": {"method": "r²SCAN+rVV10", "program": "dft", "energy_above_hull_meV_per_atom": 26, "magnetic_order": "none"}, "notes_on_the_results": {"notes": ["The free electrons' plasma energy is 2.22 eV (0.2 across c and 3.8 along c). The plasmon is given for light polarised along c, where the crystal conducts best. With the transitions between bands, the lowest plasmon lies at 2.05 eV, where that polarisation's ε₁ rises through zero and ε₂, with the free electrons' part, is 0.22. By axis, the lowest plasmons are: none under 8 eV across c and 2.05 eV along c.", "Up to 8 eV, the mean ε₂ of the transitions between bands has a local peak of 5.8 at 6.0 eV. For light polarised along c, the ε₂ of the transitions between bands is already over 1 at 0.3 eV, the lowest energy that is looked at, so no onset is given. But it falls under 1 higher up. Counting only energies below 5 eV, it stays there longest from 0.69 eV, and that stretch ends at 4.12 eV. It stays under 1 from the plasmon up to 4.12 eV, which is a clear window of 2.07 eV.", "At 633 nm, by axis, ε is 4.2 + 0.01i across c and −0.40 + 0.24i along c. Depending on the polarisation, it reflects 12% across c and 60% along c, a contrast of 48 points.", "Between 0.5 and 5 eV, a small sphere of it in water absorbs with its most prominent peak at 1.51 eV, where its cross-section for each volume is 100 μm² per μm³ and ε is −3.5 + 0.53i for the polarisation that absorbs most. The sphere's plasmon needs ε₁ near −3.5 and a small ε₂.", "From 0.3 eV, the lowest energy that is looked at, to 1.99 eV the crystal is hyperbolic: ε₁ is negative for one polarisation and positive for another, and in both larger in size than ε₂. The loss matters least at 1.24 eV, where ε is 3.9 + 0.02i across c and −7.0 + 0.99i along c. Its upper end is set by the negative ε₁, and just beyond it ε is −0.21 + 0.23i along c.", "Its free electrons move almost only along one direction. Such a metal often opens a gap by a Peierls distortion, which needs a larger cell or less symmetry than the relaxation allows."]}, "run_times": {"this_property": ["r²SCAN+rVV10 single point with independent-particle optics (15 atoms, 160 k-points, 80-point k-mesh for the optics, 216 bands, k·p interpolation between the k-points): 2.5 min on 16 vCPUs (Intel Xeon)."]}}